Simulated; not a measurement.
{"series": "the reactions of one N vacancy (at N92, a vacancy of N) in a stack of SiO₂ on the polar faces of Al₀.₂₅Ga₀.₇₅N, by the reagent", "what_changes": "the reagent", "about": "These values are gathered from the members' own records, and the series may have further members that aren't given here. A pair of members is compared in the methods that have both. The methods disagree on it if two put it in opposite orders, each by more than any stated margin, and it's otherwise too close to tell if one is within that margin. Signs are counted likewise. A percentage is null where the mean size is within the margin. Agreement between methods doesn't show that they're right.", "quantities": [{"quantity": "the barrier from the start, in eV", "methods_and_checks": ["Plane-wave PAW DFT, with waves that fade out about a cutoff of 510 eV and end at 561, the one k-point (¼, ¼, ¼) and 0.01 eV of Gaussian smearing. A learned potential proposed each route, and r²SCAN and HSE06 each relaxed its ends and its elastic band, unless a member's note says otherwise. The other hybrids are single points on HSE06's path, and the other functionals on r²SCAN's. Each member has its own lowest route, so the partner atoms can differ, as well as what the series changes. A route has a start and an end. Each is this route's own local minimum, with the reactants or the products side by side, and their lowest form can lie well under it. Against 10 measured activation energies of H₂'s reaction with dangling bonds and of the H's loss, with zero-point terms, HSE06 was 0.35 eV off on average (16% of their size). That missed our marks, but beat predicting no change between like cases. The others' mean misses were: HISS 0.36 eV (17%), r²SCAN 0.39 eV (18%). At the Si and Ge of a channel, its barriers counted from H₂ in the gas were on average 0.33 eV too low (21%), and its energies to free an H atom 0.48 eV too high (18%). Some of the measured barriers count from H₂ dissolved in the oxide, which could move that first error by 0.1 eV (6%) either way. Those are all in Si, SiGe, SiC or SiO₂, and no other material's, passivant's or step's energy was checked."], "members": [{"member": "H that leaves", "note": "The step is H in the N vacancy → the vacancy + H on a nearby anion, in a cell of charge +2. In r²SCAN another route's end, with the products placed otherwise, lies 0.10 eV under this one's, so the barrier from there is that much higher.", "HSE06": 2.11, "HISS": 2.38, "r²SCAN": 2.08}, {"member": "H₂", "note": "The step is the N vacancy + H₂ → 2 H on its cations, in a cell of charge +1. In HSE06 and r²SCAN the start's H₂ is stretched, so it is bound to the site and not free. In HSE06 and r²SCAN the program warned that an end may lie above its minimum, which would make the barrier from it too low. In HSE06 and r²SCAN the path from the start has to climb at least 0.43 eV out of a well past the top, which is more than its barrier. So no rate is given that way. In HSE06 and r²SCAN the path passes a well of at least 0.43 eV, so it is more than one step, and only one of its tops was climbed. In HSE06 the path dips at least 0.32 eV under its end on that side of the top, so the barrier from that dip is higher. In r²SCAN the program warned that the band's barrier is doubtful. In r²SCAN no point of the path is higher than its start, which stands for the top. In r²SCAN the path dips at least 0.31 eV under its end on that side of the top, so the barrier from that dip is higher.", "HSE06": 0.03, "HISS": 0.05, "r²SCAN": 0.0}], "agreement": {"margin": 0.05, "all methods": {"on_each_member's_sign": {"agree": 1, "disagree": 0, "too_close_to_tell": 1}, "on_each_pair's_order": {"agree": 1, "disagree": 0}}, "HISS against HSE06": {"on_each_member's_sign": {"agree": 1, "disagree": 0, "too_close_to_tell": 1}, "on_each_pair's_order": {"agree": 1, "disagree": 0}, "mean_difference": 0.145, "mean_absolute_difference_as_percent_of_the_mean_size": 13.6, "mean_absolute_difference_in_changes_between_members_as_percent_of_their_mean_size": 12.0}, "r²SCAN against HSE06": {"on_each_member's_sign": {"agree": 1, "disagree": 0, "too_close_to_tell": 1}, "on_each_pair's_order": {"agree": 1, "disagree": 0}, "mean_difference": -0.03, "mean_absolute_difference_as_percent_of_the_mean_size": 2.8, "mean_absolute_difference_in_changes_between_members_as_percent_of_their_mean_size": 0.0}}}, {"quantity": "the reverse barrier, in eV", "methods_and_checks": ["Plane-wave PAW DFT, with waves that fade out about a cutoff of 510 eV and end at 561, the one k-point (¼, ¼, ¼) and 0.01 eV of Gaussian smearing. A learned potential proposed each route, and r²SCAN and HSE06 each relaxed its ends and its elastic band, unless a member's note says otherwise. The other hybrids are single points on HSE06's path, and the other functionals on r²SCAN's. Each member has its own lowest route, so the partner atoms can differ, as well as what the series changes. A route has a start and an end. Each is this route's own local minimum, with the reactants or the products side by side, and their lowest form can lie well under it. Against 10 measured activation energies of H₂'s reaction with dangling bonds and of the H's loss, with zero-point terms, HSE06 was 0.35 eV off on average (16% of their size). That missed our marks, but beat predicting no change between like cases. The others' mean misses were: HISS 0.36 eV (17%), r²SCAN 0.39 eV (18%). At the Si and Ge of a channel, its barriers counted from H₂ in the gas were on average 0.33 eV too low (21%), and its energies to free an H atom 0.48 eV too high (18%). Some of the measured barriers count from H₂ dissolved in the oxide, which could move that first error by 0.1 eV (6%) either way. Those are all in Si, SiGe, SiC or SiO₂, and no other material's, passivant's or step's energy was checked."], "members": [{"member": "H that leaves", "note": "The step is H in the N vacancy → the vacancy + H on a nearby anion, in a cell of charge +2. In r²SCAN another route's end, with the products placed otherwise, lies 0.10 eV under this one's, so the barrier from there is that much higher.", "HSE06": 1.0, "HISS": 1.14, "r²SCAN": 0.86}, {"member": "H₂", "note": "The step is the N vacancy + H₂ → 2 H on its cations, in a cell of charge +1. In HSE06 and r²SCAN the start's H₂ is stretched, so it is bound to the site and not free. In HSE06 and r²SCAN the program warned that an end may lie above its minimum, which would make the barrier from it too low. In HSE06 and r²SCAN the path from the start has to climb at least 0.43 eV out of a well past the top, which is more than its barrier. So no rate is given that way. In HSE06 and r²SCAN the path passes a well of at least 0.43 eV, so it is more than one step, and only one of its tops was climbed. In HSE06 the path dips at least 0.32 eV under its end on that side of the top, so the barrier from that dip is higher. In r²SCAN the program warned that the band's barrier is doubtful. In r²SCAN no point of the path is higher than its start, which stands for the top. In r²SCAN the path dips at least 0.31 eV under its end on that side of the top, so the barrier from that dip is higher.", "HSE06": 1.66, "HISS": 1.87, "r²SCAN": 1.68}], "agreement": {"margin": 0.05, "all methods": {"on_each_member's_sign": {"agree": 2, "disagree": 0}, "on_each_pair's_order": {"agree": 1, "disagree": 0}}, "HISS against HSE06": {"on_each_member's_sign": {"agree": 2, "disagree": 0}, "on_each_pair's_order": {"agree": 1, "disagree": 0}, "mean_difference": 0.175, "mean_absolute_difference_as_percent_of_the_mean_size": 13.2, "mean_absolute_difference_in_changes_between_members_as_percent_of_their_mean_size": 10.6}, "r²SCAN against HSE06": {"on_each_member's_sign": {"agree": 2, "disagree": 0}, "on_each_pair's_order": {"agree": 1, "disagree": 0}, "mean_difference": -0.06, "mean_absolute_difference_as_percent_of_the_mean_size": 6.0, "mean_absolute_difference_in_changes_between_members_as_percent_of_their_mean_size": 24.2}}}, {"quantity": "the reaction energy, in eV", "methods_and_checks": ["Plane-wave PAW DFT, with waves that fade out about a cutoff of 510 eV and end at 561, the one k-point (¼, ¼, ¼) and 0.01 eV of Gaussian smearing. A learned potential proposed each route, and r²SCAN and HSE06 each relaxed its ends and its elastic band, unless a member's note says otherwise. The other hybrids are single points on HSE06's path, and the other functionals on r²SCAN's. Each member has its own lowest route, so the partner atoms can differ, as well as what the series changes. A route has a start and an end. Each is this route's own local minimum, with the reactants or the products side by side, and their lowest form can lie well under it. Against 10 measured activation energies of H₂'s reaction with dangling bonds and of the H's loss, with zero-point terms, HSE06 was 0.35 eV off on average (16% of their size). That missed our marks, but beat predicting no change between like cases. The others' mean misses were: HISS 0.36 eV (17%), r²SCAN 0.39 eV (18%). At the Si and Ge of a channel, its barriers counted from H₂ in the gas were on average 0.33 eV too low (21%), and its energies to free an H atom 0.48 eV too high (18%). Some of the measured barriers count from H₂ dissolved in the oxide, which could move that first error by 0.1 eV (6%) either way. Those are all in Si, SiGe, SiC or SiO₂, and no other material's, passivant's or step's energy was checked."], "members": [{"member": "H that leaves", "note": "The step is H in the N vacancy → the vacancy + H on a nearby anion, in a cell of charge +2. In r²SCAN another route's end, with the products placed otherwise, lies 0.10 eV under this one's, so the barrier from there is that much higher.", "HSE06": 1.11, "HISS": 1.24, "r²SCAN": 1.21}, {"member": "H₂", "note": "The step is the N vacancy + H₂ → 2 H on its cations, in a cell of charge +1. In HSE06 and r²SCAN the start's H₂ is stretched, so it is bound to the site and not free. In HSE06 and r²SCAN the program warned that an end may lie above its minimum, which would make the barrier from it too low. In HSE06 and r²SCAN the path from the start has to climb at least 0.43 eV out of a well past the top, which is more than its barrier. So no rate is given that way. In HSE06 and r²SCAN the path passes a well of at least 0.43 eV, so it is more than one step, and only one of its tops was climbed. In HSE06 the path dips at least 0.32 eV under its end on that side of the top, so the barrier from that dip is higher. In r²SCAN the program warned that the band's barrier is doubtful. In r²SCAN no point of the path is higher than its start, which stands for the top. In r²SCAN the path dips at least 0.31 eV under its end on that side of the top, so the barrier from that dip is higher.", "HSE06": -1.63, "HISS": -1.82, "r²SCAN": -1.68}], "agreement": {"margin": 0.05, "all methods": {"on_each_member's_sign": {"agree": 2, "disagree": 0}, "on_each_pair's_order": {"agree": 1, "disagree": 0}}, "HISS against HSE06": {"on_each_member's_sign": {"agree": 2, "disagree": 0}, "on_each_pair's_order": {"agree": 1, "disagree": 0}, "mean_difference": -0.03, "mean_absolute_difference_as_percent_of_the_mean_size": 11.7, "mean_absolute_difference_in_changes_between_members_as_percent_of_their_mean_size": 11.7}, "r²SCAN against HSE06": {"on_each_member's_sign": {"agree": 2, "disagree": 0}, "on_each_pair's_order": {"agree": 1, "disagree": 0}, "mean_difference": 0.025, "mean_absolute_difference_as_percent_of_the_mean_size": 5.5, "mean_absolute_difference_in_changes_between_members_as_percent_of_their_mean_size": 5.5}}}]}